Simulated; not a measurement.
{"formula": "KSmTe2", "space_group": "R-3m", "property": "electric field gradients and quadrupole couplings", "method": {"name": "r²SCAN+rVV10", "program": "our DFT code", "known_error": "In our tests on 74 crystals, 83 quadrupole couplings of various elements lay typically 10% from the measured ones, and within 25% four times in five, though small ones can be far off."}, "notes": ["The gradients are for atoms at rest. Vzz is the tensor's principal value of largest size. A coupling is the size of eQVzz/h, for the isotope's tabulated quadrupole moment Q (Stone, IAEA, INDC(NDS)-0833, 2021).", "Spin–orbit coupling is left out, which can move the gradients at and beside Te. In our tests it moved some heavy elements' by next to nothing, and Bi's in Bi₂Se₃ by over half.", "Any hyperfine field from the 4f moments of Sm is left out.", "The remaining notes are on the crystal's structure and ground state.", "Sm is calculated as trivalent, with its 4f electrons held in the core, so their moment and levels are left out. Its PAW file is pslibrary's, regenerated with an added f projector that was set by agreement with VASP.", "Sm's empty 4f level may really lie below the conduction band, and narrow the gap.", "The gap in r²SCAN+rVV10 is typically 20 to 30% too narrow, by our tests.", "With spin–orbit coupling a gap in r²SCAN+rVV10 is usually too narrow, so it needn't be nearer the real one than the gap without.", "The ground state's values with spin–orbit coupling are our DFT code's without it, plus the changes that VASP finds in r²SCAN, since our DFT code can't add it with our PAW files that hold 4f electrons in the core."], "caution": "The crystal's structure or ground state is in some doubt; see the notes after the results.", "values": {"sites": {"K": {"Vzz_1e21_V_per_m2": -0.76, "asymmetry": 0.0, "Vzz_axis": "along c", "isotope": "39K", "quadrupole_coupling_size_MHz": 1.1, "highest_NQR_line_MHz": 0.551}, "Sm": {"Vzz_1e21_V_per_m2": null}, "Te": {"Vzz_1e21_V_per_m2": -0.149, "asymmetry": 0.0}}}, "structure": {"cell": {"a": 4.53, "c": 24.323}, "sites": [["K", "3a", 0, 0, 0], ["Sm", "3b", 0, 0, 0.5], ["Te", "6c", 0, 0, 0.2386]], "relaxed_in": "r²SCAN+rVV10", "starting_structure": "a calculated one from the Materials Project"}, "ground_state": {"method": "r²SCAN+rVV10", "program": "our DFT code", "energy_above_hull_meV_per_atom": 0, "magnetic_order_without_4f_moments": "none"}, "notes_on_the_results": {"notes": ["In 10²¹ V/m², Vzz comes out as +0.19 (asymmetry 0.00) at Sm. That isn't given as a value, since the 4f electrons are frozen as a round shell, which leaves out their own gradient.", "The remaining notes are on the crystal's structure and ground state.", "The ground state's band edges weren't searched for again with spin–orbit coupling, so its gap with that may be too wide."]}, "run_times": {"this_property": ["Our DFT code, r²SCAN+rVV10 single point with electric field gradients (4 atoms, 256 k-points): 9 s on 4 vCPUs (AMD EPYC)."]}}